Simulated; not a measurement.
{"formula": "Rb3B6O10Br", "space_group": "R3m", "property": "band gap", "method": {"name": "HSE06, without phonons or spin–orbit coupling, but for the values that name the coupling", "program": "dft"}, "notes": ["HSE06's band edges were sought on its k-mesh, at points where the ground state's bands lie at or near their edges, and where its own levels pointed to a narrower gap. So a place that symmetry doesn't fix is usually taken from those bands, and is only rough.", "The change that spin–orbit coupling makes to the gap is from HSE06 made self-consistent with it.", "Coordinates of k are in the reciprocal axes of the conventional cell."], "values": {"band_gap_eV": 6.56, "gap_type": "indirect, but nearly direct", "valence_top_at": "near k = (0.17, 0.15, 0.01)", "conduction_bottom_at": "Γ", "least_direct_gap_eV": 6.57, "least_direct_gap_at": "Γ", "band_gap_with_spin_orbit_eV": 6.41, "valence_top_with_spin_orbit_at": "near k = (0.08, 0.08, 0)", "least_direct_gap_with_spin_orbit_eV": 6.42}, "structure": {"cell": {"a": 10.294, "c": 9.058}, "sites": [["Rb", "9b", 0.1522, 0.8478, 0], ["B", "9b", 0.1468, 0.8532, 0.5546], ["B", "9b", 0.2461, 0.7539, 0.3405], ["O", "3a", 0, 0, 0.6777], ["O", "9b", 0.217, 0.783, 0.4909], ["O", "18c", 0.105, 0.438, 0.2606], ["Br", "3a", 0, 0, 0.2284]], "relaxed_in": "r²SCAN", "starting_structure": "a guess, made by putting other elements into another crystal's structure, and relaxing or resizing it with learned potentials"}, "ground_state": {"method": "r²SCAN", "program": "dft", "energy_above_hull_meV_per_atom": 4, "band_gap_eV": 5.84, "magnetic_order": "none"}, "notes_on_the_results": {"notes": ["At their nearest, the two edges' k-points lie 0.20 Å⁻¹ apart."], "on_the_method": {"known_error": "In our tests on 19 crystals other than halides to which it gave over 6 eV, HSE06 missed the measured gap, mostly an edge of absorption, by 0.65 eV on average, and was usually too narrow."}}, "run_times": {"this_property": ["HSE06 single point with band energies (20 atoms, 3×3×3 k-mesh, bands at 4 k-points): 32 s on 16 vCPUs (Intel Xeon).", "r²SCAN+SOC single point with band energies (20 atoms, 3×3×3 k-mesh, with a search for the band edges over many further k-points): 9 s on 16 vCPUs (Intel Xeon).", "HSE06+SOC single point with band energies (20 atoms, 3×3×3 k-mesh, bands at 2 k-points): 4.7 min on 16 vCPUs (Intel Xeon).", "Together these used 86 vCPU-minutes."]}}